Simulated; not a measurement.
{"formula": "ZnTe", "crystal": "ZnTe", "space_group": "F-43m", "property": "how much a point defect lowers the lattice thermal conductivity", "of": {"defect": "P on Zn's site", "site": "4a (0, 0, 0)", "charge": 1, "unpaired_electrons": 0, "guest's_distance_from_that_site_in_r²SCAN_Å": 0.0, "masses_amu": {"P": 31.0, "Zn": 65.4}, "1e20_per_cm3_as_percent_of_the_atoms": 0.29}, "series": ["Defects on Zn's site in ZnTe, at a charge of +1, as scatterers of heat", "P on Zn's site in ZnTe, at each charge, as a scatterer of heat", "P on Zn's site in different crystals, at a charge of +1, as a scatterer of heat"], "method": {"programs": "VASP 6.6.1 for the forces, phono3py 4.13 for three-phonon scattering and the Boltzmann equation, FourPhonon 1.3 for four-phonon scattering, and our own scripts for the sum over the three lowest branches, isotope scattering (by Tamura's formula), relaxations, force constants and T-matrix", "steps": ["The defect's spin and starting structure were taken from a separate search of ours in VASP, among several structures. By that search's energies in r²SCAN+rVV10, set against HSE06's band edges, this is its stable charge for Fermi levels from 0 to 1.1 eV above the valence-band top, in a gap of 2.32 eV.", "It was relaxed in r²SCAN in supercells of 64 and 216 sites, and from r²SCAN's structure in HSE06 and in PBEsol in 64, each at that method's own lattice constants, in a uniform background charge. Since one k-point can distort a defect in the small supercell, r²SCAN relaxed it there with 4 symmetric ones, and the force that one alone then leaves was taken out of the other two methods' relaxations. Its distances and stretching constants are given for the large supercell in r²SCAN, and for the small one in the other two.", "In each of those, force constants were calculated for the guest and its first neighbours, and for any far-moved or spin-bearing atoms and their neighbours, by moves of ±0.02 Å, with symmetry used for equivalent atoms. In r²SCAN's small supercell that was done for the nearest 17 atoms, out to about the second neighbours, and every method takes the outer ones' part from there. HSE06 and PBEsol take the change from the small supercell to the large one from r²SCAN. Further out, to about 12 Å, the change in the force constants comes from the defect's strain and the pure crystal's third-order constants.", "Each phonon's rate of scattering is the T-matrix's, which holds to all orders for one defect in an endless crystal (after Mingo and others, 2010). It's averaged over the defect's orientations, multiplied by the concentration, and added to the phonon's other rates. A rate that is given for a frequency is a weighted mean over the phonons within about 12% of it, each scaled to it as the fourth power (or within about 20% and as the square, for the pure crystal's). So near a sharp resonance it can be far from the rate at that very frequency. Mass and bonds interfere, so their separate parts don't add up to the whole. A resonance here is a frequency at which one scattering channel's phase shift rises through an odd multiple of π/2, where that channel scatters as strongly as it can. It may be sharp or very broad, and is counted only if the shift goes on by at least 0.1π before it falls back. The shifts are found with the crystal's spectrum smoothed over about 0.2% of its highest frequency, so a resonance that needs a sharper feature of that spectrum, such as a flat band's edge, isn't counted. In 200 tests on coarser grids of frequencies and wavevectors, 96% gave the same result within 3%. In the others the lowest resonance moved by up to 60%, or was found on only one grid.", "The pure crystal was relaxed in each method, at 0 K and with no thermal expansion. HSE06's was relaxed in r²SCAN with the hybrid's change in the forces and stress added, as found in a supercell of 64 atoms.", "Its harmonic force constants come from moving each atom by ±0.02 Å, in r²SCAN in a supercell of 216 atoms. HSE06's and PBEsol's are those, plus the method's own difference from r²SCAN in 64 atoms. Each supercell has one k-point, away from Γ, and a cutoff of 420 eV. The dipoles' long-range part has VASP's Born charges in PBEsol, and the electronic permittivity in r²SCAN from our DFT code. It's multiplied by 1.06 in HSE06 and 0.84 in PBEsol, as fitted to their distant force constants.", "Its third- and fourth-order constants were fitted to the forces in small, randomly shaken supercells, in r²SCAN and in PBEsol. HSE06 has no fit of its own. It takes r²SCAN's, with the third order multiplied by 0.99, the ratio of the two methods' cubic forces in one shaken supercell.", "The conductivity is the lattice's alone, with three-phonon, four-phonon and natural isotope scattering, and is a mean over directions unless one is named. Relaxation times were summed over a mesh of 29,791 wavevectors, except in the three lowest branches, which our own script summed over 6,000 distinct ones that crowd towards Γ. There the three- and four-phonon rates are interpolated, with the three-phonon ones near Γ calculated on meshes two and four times as fine. For longer waves than were calculated, both are taken to fall as the square of the frequency. What the full solution of the Boltzmann equation adds to the relaxation times' result was taken from a mesh of 9,261 wavevectors, and the tunnelling between branches was added."], "known_error": "This method missed our pass mark against measurements at 300 K. For 11 impurities that give few free carriers, r²SCAN's added thermal resistivity is typically off by a factor of 1.6, either way, where the mark was 1.5. The worst three are off by 2.5 to 3, and the conductivity itself typically by 22%. Of 21 pairs of their samples that differ clearly, 15 are in the right order. A twelfth impurity gave no result. It's much worse for dopants that give free carriers. For five in Si, 3C-SiC and GaN, the measured added resistivity is typically four times r²SCAN's, and can be far more, probably because the carriers' own scattering is left out. So these values aren't those of a crystal with that many free carriers. The change in the force constants is cut off beyond the nearest atoms, in every method alike. Against r²SCAN's own forces for a frozen sound wave, on ten dopants, that put the bonds' part of the scattering off by about 10% in the middle of the acoustic band, and by a typical factor of 1.5 (2.7 at worst) at the lowest frequencies tested, either way. Against published calculations of 12 defects, r²SCAN's added resistivity is within 40% for nine. For three shallow dopants it's about two to four times smaller than theirs, which we haven't explained."}, "results": {"r²SCAN": {"mean_conductivity_at_300_K_without_free_carriers_W_per_m_K": {"pure": 18.3, "1e17 per cm³": 18.1, "1e18 per cm³": 17.3, "1e19 per cm³": 13.4, "1e20 per cm³": 7.53, "1e21 per cm³": 2.81}, "defects_per_cm3_that_lower_it_by": {"a tenth": 2.2e+18, "half": 5.4e+19}, "with_1e20_defects_per_cm3": {"fall_at_300_K_percent": 59, "added_thermal_resistivity_at_300_K_m_K_per_kW": 78, "conductivity_at_300_K_with_part_of_the_scattering_W_per_m_K": {"the change of mass alone": 17.5, "the change of the bonds alone": 7.59}, "other_conductivities_W_per_m_K": {"at 200 K": {"pure": 29.7, "with_defects": 10.1}, "at 400 K": {"pure": 12.8, "with_defects": 6.0}, "at 600 K": {"pure": 7.64, "with_defects": 4.25}, "with boundaries that limit free paths to 20 nm, at 300 K": {"pure": 3.06, "with_defects": 2.26}, "with boundaries that limit free paths to 100 nm, at 300 K": {"pure": 6.65, "with_defects": 3.91}, "with boundaries that limit free paths to 1000 nm, at 300 K": {"pure": 13.0, "with_defects": 5.79}}, "below_which_half_of_the_heat_is_carried_by_relaxation_times_at_300_K": {"frequency_THz": {"pure": 1.0}, "free_path_nm": {"pure": 380}}, "mean_scattering_rates_of_phonons_at_300_K_per_ns": {"0.5 THz": {"by_the_defects": 1.5, "by_their_mass_alone": 0.0065, "by_their_bonds_alone": 1.5, "in_the_pure_crystal": 3.7}, "1 THz": {"by_the_defects": 100, "by_their_mass_alone": 0.16, "by_their_bonds_alone": 110, "in_the_pure_crystal": 6.8}, "1.5 THz": {"by_the_defects": 66, "by_their_mass_alone": 2.1, "by_their_bonds_alone": 65, "in_the_pure_crystal": 49}, "2 THz": {"by_the_defects": 41, "by_their_mass_alone": 8.2, "by_their_bonds_alone": 37, "in_the_pure_crystal": 67}}}, "lowest_resonance": "none up to 2.9 THz, below which over 90% of the pure crystal's heat is carried", "the_guest's_neighbours": [{"to": "4 Te", "distance_Å": 2.73, "stretching_constant_eV_per_Å2": 2.2}], "Zn's_neighbours_in_the_pure_crystal": [{"to": "4 Te", "distance_Å": 2.65, "stretching_constant_eV_per_Å2": 3.4}], "principal_stiffnesses_against_moving_that_atom_alone_eV_per_Å2": {"P": [5.5, 5.5, 5.5], "Zn in the pure crystal": [5.2, 5.2, 5.2]}}, "HSE06": {"mean_conductivity_at_300_K_without_free_carriers_W_per_m_K": {"pure": 17.5, "1e17 per cm³": 17.2, "1e18 per cm³": 15.6, "1e19 per cm³": 11.4, "1e20 per cm³": 6.27, "1e21 per cm³": 2.18}, "defects_per_cm3_that_lower_it_by": {"a tenth": 9.3e+17, "half": 3.4e+19}, "with_1e20_defects_per_cm3": {"fall_at_300_K_percent": 64, "added_thermal_resistivity_at_300_K_m_K_per_kW": 100, "conductivity_at_300_K_with_part_of_the_scattering_W_per_m_K": {"the change of mass alone": 16.8, "the change of the bonds alone": 6.3}, "other_conductivities_W_per_m_K": {"at 200 K": {"pure": 28.4, "with_defects": 8.29}, "at 400 K": {"pure": 12.2, "with_defects": 5.03}, "at 600 K": {"pure": 7.27, "with_defects": 3.57}, "with boundaries that limit free paths to 20 nm, at 300 K": {"pure": 2.95, "with_defects": 2.1}, "with boundaries that limit free paths to 100 nm, at 300 K": {"pure": 6.41, "with_defects": 3.48}, "with boundaries that limit free paths to 1000 nm, at 300 K": {"pure": 12.5, "with_defects": 4.89}}, "below_which_half_of_the_heat_is_carried_by_relaxation_times_at_300_K": {"frequency_THz": {"pure": 1.0}, "free_path_nm": {"pure": 390}}, "mean_scattering_rates_of_phonons_at_300_K_per_ns": {"0.5 THz": {"by_the_defects": 3.4, "by_their_mass_alone": 0.0068, "by_their_bonds_alone": 3.4, "in_the_pure_crystal": 3.7}, "1 THz": {"by_the_defects": 220, "by_their_mass_alone": 0.17, "by_their_bonds_alone": 220, "in_the_pure_crystal": 6.9}, "1.5 THz": {"by_the_defects": 65, "by_their_mass_alone": 2.2, "by_their_bonds_alone": 64, "in_the_pure_crystal": 51}, "2 THz": {"by_the_defects": 46, "by_their_mass_alone": 8.5, "by_their_bonds_alone": 42, "in_the_pure_crystal": 69}}}, "lowest_resonance": {"frequency_THz": 1.0}, "the_guest's_neighbours": [{"to": "4 Te", "distance_Å": 2.71, "stretching_constant_eV_per_Å2": 2.4}], "Zn's_neighbours_in_the_pure_crystal": [{"to": "4 Te", "distance_Å": 2.66, "stretching_constant_eV_per_Å2": 3.4}], "principal_stiffnesses_against_moving_that_atom_alone_eV_per_Å2": {"P": [6.1, 6.1, 6.1], "Zn in the pure crystal": [5.2, 5.2, 5.2]}}, "PBEsol": {"mean_conductivity_at_300_K_without_free_carriers_W_per_m_K": {"pure": 21.6, "1e17 per cm³": 21.4, "1e18 per cm³": 20.0, "1e19 per cm³": 14.4, "1e20 per cm³": 7.77, "1e21 per cm³": 3.19}, "defects_per_cm3_that_lower_it_by": {"a tenth": 1.4e+18, "half": 3.2e+19}, "with_1e20_defects_per_cm3": {"fall_at_300_K_percent": 64, "added_thermal_resistivity_at_300_K_m_K_per_kW": 82, "conductivity_at_300_K_with_part_of_the_scattering_W_per_m_K": {"the change of mass alone": 20.8, "the change of the bonds alone": 7.78}, "other_conductivities_W_per_m_K": {"at 200 K": {"pure": 36.4, "with_defects": 10.6}, "at 400 K": {"pure": 14.7, "with_defects": 6.17}, "at 600 K": {"pure": 8.43, "with_defects": 4.35}, "with boundaries that limit free paths to 20 nm, at 300 K": {"pure": 2.9, "with_defects": 2.2}, "with boundaries that limit free paths to 100 nm, at 300 K": {"pure": 6.35, "with_defects": 3.83}, "with boundaries that limit free paths to 1000 nm, at 300 K": {"pure": 13.5, "with_defects": 5.78}}, "below_which_half_of_the_heat_is_carried_by_relaxation_times_at_300_K": {"frequency_THz": {"pure": 0.91}, "free_path_nm": {"pure": 560}}, "mean_scattering_rates_of_phonons_at_300_K_per_ns": {"0.5 THz": {"by_the_defects": 1.3, "by_their_mass_alone": 0.0073, "by_their_bonds_alone": 1.3, "in_the_pure_crystal": 3.5}, "1 THz": {"by_the_defects": 90, "by_their_mass_alone": 0.19, "by_their_bonds_alone": 93, "in_the_pure_crystal": 6.1}, "1.5 THz": {"by_the_defects": 51, "by_their_mass_alone": 2.8, "by_their_bonds_alone": 50, "in_the_pure_crystal": 62}, "2 THz": {"by_the_defects": 36, "by_their_mass_alone": 7.1, "by_their_bonds_alone": 34, "in_the_pure_crystal": 83}}}, "lowest_resonance": "none up to 2.5 THz, below which over 90% of the pure crystal's heat is carried", "the_guest's_neighbours": [{"to": "4 Te", "distance_Å": 2.71, "stretching_constant_eV_per_Å2": 2.5}], "Zn's_neighbours_in_the_pure_crystal": [{"to": "4 Te", "distance_Å": 2.63, "stretching_constant_eV_per_Å2": 3.7}], "principal_stiffnesses_against_moving_that_atom_alone_eV_per_Å2": {"P": [5.7, 5.7, 5.7], "Zn in the pure crystal": [5.5, 5.5, 5.5]}}}, "agreement": "At 300 K, 1e20 of these defects per cm³ lower the mean conductivity by 59% in r²SCAN, 64% in HSE06 and 64% in PBEsol. So the methods roughly agree on the added resistivity, whose largest value is 1.31 times the smallest. Beside that of the Zn that it replaces, the guest's mean stiffness is 5% higher in r²SCAN, 17% higher in HSE06 and 4% higher in PBEsol. In every method the change of the bonds alone scatters more than that of mass. The lowest resonance is at 1.0 THz in HSE06, but r²SCAN and PBEsol have none in the range that was searched.", "structure": {"host": {"cell_in_Å": {"r²SCAN": {"a": 6.114}, "HSE06": {"a": 6.138}, "PBEsol": {"a": 6.071}}, "sites_in_r²SCAN": [["Zn", "4a", 0.0, 0.0, 0.0], ["Te", "4c", 0.25, 0.25, 0.25]], "starting_structure": "a measured one from the Crystallography Open Database"}, "the_guest's_place_in_r²SCAN_as_fractions_of_the_cell": [0.0, 0.0, 0.0], "nearby_atoms_in_r²SCAN_in_Å_from_the_guest_with_x_along_a_and_y_in_the_plane_of_a_and_b": [["P", 0.0, 0.0, 0.0], ["Te", 1.58, 1.58, 1.58], ["Te", -1.58, -1.58, 1.58], ["Te", -1.58, 1.58, -1.58], ["Te", 1.58, -1.58, -1.58], ["Zn", 3.09, 3.09, -0.04], ["Zn", -3.09, -3.09, -0.04], ["Zn", -3.09, -0.04, -3.09], ["Zn", 0.04, 3.09, -3.09], ["Zn", 3.09, -0.04, 3.09], ["Zn", 0.04, -3.09, 3.09], ["Zn", 3.09, -3.09, 0.04], ["Zn", -0.04, -3.09, -3.09], ["Zn", 3.09, 0.04, -3.09], ["Zn", -3.09, 3.09, 0.04], ["Zn", -3.09, 0.04, 3.09], ["Zn", -0.04, 3.09, 3.09]]}, "notes": {"on all the methods": ["These values are for this defect alone, spread at random, with no clusters or precipitates. The higher concentrations may be far more than the crystal can dissolve.", "A charged defect comes with free carriers or with other defects that balance its charge, and their own scattering is left out, as is any heat that carriers conduct. For a shallow dopant, the free carriers can scatter more than the dopant does.", "The charge's pull on the ions is included only within the supercell. In 16 tests in r²SCAN, carrying it on to 11 Å by Coulomb's law typically raised the added resistivity by about 10% (from −4 to +21%), so it's probably a little low here, unless other charges screen that pull. The rates at the lowest frequencies typically rose by half, and at most nearly threefold, while some others fell. In 56 more tests it moved the lowest resonance by over 10% in about a tenth, and at most by a factor of two.", "Spin–orbit coupling is left out.", "In r²SCAN, the added resistivity at 1e20 per cm³ changes by 1.1% without the finest mesh of wavevectors, by relaxation times, and by 0.62% if the second neighbours' own force constants come from the strain alone.", "In the small supercell, one k-point leaves a force of up to 0.16 eV/Å in r²SCAN on the structure that was relaxed with several. So the defect feels its periodic images strongly there, and the other methods' differences from r²SCAN are less sure.", "The pure crystal's own force constants and scattering rates were calculated once beforehand, in 942 core-hours, which the runs below leave out.", "VASP prints its BRMIX warning once in a charged cell's first, rough run, since that starts from neutral atoms' density. That one is harmless."], "on r²SCAN": ["Left free, it lost some of the symmetry of r²SCAN's structure in the small supercell, but gained only 1 meV by that. The single k-point lacks that symmetry too and is the likely cause, so it was relaxed again with the symmetry held, and that is the structure used."], "on HSE06": ["Left free, it lost some of the symmetry of r²SCAN's structure in the small supercell, but gained under 1 meV by that. The single k-point lacks that symmetry too and is the likely cause, so it was relaxed again with the symmetry held, and that is the structure used."], "on PBEsol": ["Left free, it lost some of the symmetry of r²SCAN's structure in the small supercell, but gained only 1 meV by that. The single k-point lacks that symmetry too and is the likely cause, so it was relaxed again with the symmetry held, and that is the structure used."]}, "run_times": ["r²SCAN relaxation in VASP, 5 runs (64 to 216 atoms): 1,336 to 7,082 s each on 32 vCPUs (AMD EPYC, Intel Xeon).", "r²SCAN relaxation in VASP (64 atoms): 329 s on 16 vCPUs (Intel Xeon).", "r²SCAN force constants in VASP, 2 runs (64 atoms): 882 to 1,330 s each on 16 vCPUs (AMD EPYC).", "the change in the force constants, and the supercell's stability, 8 runs: 1 to 2 s each on 4 vCPUs (AMD EPYC, Intel Xeon).", "r²SCAN force constants in VASP, 2 runs (216 atoms): 6,877 to 10,256 s each on 32 vCPUs (AMD EPYC).", "the T-matrix, and the Boltzmann equation in phono3py, 3 runs: 294 to 486 s each on 16 vCPUs (AMD EPYC, Intel Xeon).", "the scattering's phase shifts, for any resonances, 3 runs: 79 to 91 s each on 16 vCPUs (Intel Xeon).", "HSE06 relaxation in VASP, 2 runs (64 atoms): 1,044 to 1,149 s each on 32 vCPUs (Intel Xeon).", "HSE06 force constants in VASP, 2 runs (64 atoms): 1,561 to 1,703 s each on 32 vCPUs (AMD EPYC).", "PBEsol relaxation in VASP, 2 runs (64 atoms): 159 to 235 s each on 16 vCPUs (AMD EPYC).", "PBEsol force constants in VASP (64 atoms): 1,084 s on 16 vCPUs (AMD EPYC)."]}